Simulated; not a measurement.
{"formula": "Cd4ZnS5", "space_group": "R3m", "property": "point defect", "of": {"defect": "S on Zn's site"}, "method": {"name": "DD-RSH-CAM supercell at one k-point, with the atoms held where r²SCAN left them after a search in PBEsol, and corrected for its size", "program": "VASP 6.6.1, with our DFT code for the band gap and the permittivities, and pydefect 0.10.1 for the correction", "known_error": "This sort of defect wasn't checked systematically, but donors' levels deeper than 0.1 eV were 0.4 eV from measured ones on average, and anion vacancies' 0.2 eV."}, "notes": ["Charges from +4 to −2 were calculated, in a supercell of 70 atoms whose images lie 10.8 Å apart. There, at one mean-value k-point, away from Γ, VASP relaxed 27 defect structures with PBEsol, and then, with r²SCAN, the best at each charge that the defect held. A relaxation stops, often at its first step in the second functional, once it is predicted to gain under 4 meV more in the first or 8 meV in the second, and that gain is counted. One that runs out of steps may have up to 50 meV left. The size correction (after Kumagai and Oba) uses a static permittivity of 8.9 to 9.4 by axis.", "Only the nearest neighbours are listed, so longer bonds may be left out.", "The remaining notes are on the crystal's structure and ground state.", "The gap in r²SCAN is typically 20 to 30% too narrow, by our tests."], "caution": "Some of these results are doubtful; see the notes after them.", "structure": {"cell": {"a": 4.078, "c": 50.371}, "sites": [["Cd", "3a", 0, 0, 0], ["Cd", "3a", 0, 0, 0.1963], ["Cd", "3a", 0, 0, 0.4019], ["Cd", "3a", 0, 0, 0.5981], ["Zn", "3a", 0, 0, 0.7988], ["S", "3a", 0, 0, 0.0503], ["S", "3a", 0, 0, 0.2465], ["S", "3a", 0, 0, 0.4524], ["S", "3a", 0, 0, 0.6484], ["S", "3a", 0, 0, 0.8449]], "relaxed_in": "r²SCAN", "starting_structure": "a calculated one from the Alexandria database"}, "values": {"host_band_gap_eV": 2.77, "stable_charges": [2, 1, 0, -2], "further_charges_may_be_stable": true, "transition_levels": [{"charges": "+2/+1", "above_valence_band_eV": 0.35, "below_conduction_band_eV": 2.42}, {"charges": "+1/0", "above_valence_band_eV": 1.01, "below_conduction_band_eV": 1.76}, {"charges": "0/-2", "above_valence_band_eV": 2.43, "below_conduction_band_eV": 0.34}]}, "ground_state": {"method": "r²SCAN", "program": "our DFT code", "energy_above_hull_meV_per_atom": 24, "magnetic_order": "none"}, "notes_on_the_results": {"notes": ["VASP then ran DD-RSH-CAM on five of the defect's structures and on the perfect cell, with the atoms held. Those are the states that were stable in r²SCAN or might become so, and the hybrid hasn't tested any other charge. The valence-band top is the perfect cell's highest level, moved by r²SCAN's step from its k-point to the true top, and the gap of 2.8 eV is DD-RSH-CAM's by our DFT code. DD-RSH-CAM's share of exact exchange falls from 100% at short range to 18% at long range, which is the inverse of the crystal's electronic permittivity, and is half way between at 0.4 Å.", "As the Fermi level rises through the gap, the defect's charge goes from +2 to +1, then 0, then −2. (+2/+1) lies 0.35 eV above the valence-band top and 2.42 eV below the conduction-band bottom. (+1/0) lies 1.01 eV above the valence-band top and 1.76 eV below the conduction-band bottom. (0/−2) lies 2.43 eV above the valence-band top and 0.34 eV below the conduction-band bottom. It takes more than one electron at once, but there the charge −1 lies 0.01 eV higher, so near that a negative U isn't shown.", "Counting from the valence-band top, the study from r²SCAN's energies, in HSE06's gap of 2.2 eV, has (+2/+1) at 0.04 eV; (+1/0) at 0.65 eV; (0/−1) at 1.81 eV; (−1/−2) at 1.87 eV. That puts (+2/+1) 2.15 eV, (+1/0) 1.55 eV, (0/−1) 0.39 eV and (−1/−2) 0.33 eV below HSE06's conduction-band bottom.", "At a charge of +2, it has 2 S at 1.98 to 2.11 Å, where Zn had 4 S at 2.33 to 2.44 Å (of which 2 S are now 2.74 to 2.87 Å away). At a charge of +1, with one unpaired electron and 80% of the atoms' spin on three S, it has 2 S at 2.08 Å, where Zn had 4 S at 2.33 to 2.44 Å (of which 2 S are now 3.06 to 3.10 Å away), and lies 0.5 Å off the site. At a charge of 0, it has 2 S at 2.12 to 2.17 Å, where Zn had 4 S at 2.33 to 2.44 Å (of which 2 S are now 2.91 to 3.53 Å away), and lies 0.9 Å off the site. At a charge of −2, it has 1 S at 2.11 Å and 1 Cd at 2.50 Å, where Zn had 4 S at 2.33 to 2.44 Å (of which 3 S are now 3.18 to 3.69 Å away), and lies 1.7 Å off the site, and one S atom has moved 1.0 Å away from the defect's site.", "At a charge of +2, DD-RSH-CAM leaves a force of 1.0 eV/Å, net of any in the perfect cell, on an atom, so that state might gain up to some tenths of an eV by relaxing."]}, "run_times": {"this_property": ["Our DFT code, r²SCAN DFPT permittivity and Born charges with their ground state (10 atoms, 100 k-points, further k-points of its own for the field's response): 34 s on 16 vCPUs (AMD EPYC).", "Our DFT code, RPA@r²SCAN dielectric matrix at one q-point with its ground state (10 atoms, 4 k-points, 1,009 empty bands, 150 eV screening cutoff): 35 s on 16 vCPUs (Intel Xeon).", "Our DFT code, DD-RSH-CAM single point (10 atoms, 49 k-points): 52 s on 16 vCPUs (AMD EPYC).", "Our DFT code, r²SCAN single point (10 atoms, 49 k-points): 5 s on 4 vCPUs (AMD EPYC 9R45).", "Our DFT code, HSE06 single point (10 atoms, 49 k-points): 45 s on 16 vCPUs (AMD EPYC).", "Our DFT code, r²SCAN single point with band energies (10 atoms, 100 k-points, bands at 4 k-points): 14 s on 4 vCPUs (Intel Xeon 6975P-C).", "Our DFT code, r²SCAN DFPT Γ-point phonons, permittivity and Born charges with their ground state (10 atoms, 100 k-points, further k-points of its own for the field's response): 55 s on 16 vCPUs (AMD EPYC).", "pydefect, finite-size charge corrections, 29 runs: 2 to 4 s each on 4 vCPUs, summing to 69 s.", "Its runs, timed or not, include those on the perfect crystal, and the semilocal search for the defect's structures."]}}